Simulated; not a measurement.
{"formula": "ErRh2B2C", "space_group": "I4/mmm", "property": "relaxed structure and formation energy", "method": {"name": "r²SCAN", "program": "our DFT code", "known_error": "On compounds of trivalent lanthanides with 4f in the core in our tests, it missed measured volumes by 1.5% and five formation enthalpies by 0.1 eV per atom on average. Its competing phases and elements may have used one too. Put on one zero, their energies agreed within 0.13 meV per atom in nine of ten, but about one magnetic run in fifty ended in another state."}, "notes": ["A learned potential took the relaxation's first steps, and DFT finished it. No distortion of lower symmetry was looked for, except any that an order of spins or orbitals brings, so the crystal may be unstable against one.", "The hull is built from a list of measured and predicted phases of these elements, in the same method. Most of those were relaxed by a learned potential and then loosely by DFT, which in a few left the potential's cell as it was.", "The states at the Fermi level are averaged over about 0.1 eV.", "Our list of phases has no other structure of this formula, so none was compared.", "Er is calculated as trivalent, with its 4f electrons held in the core, so their moment and levels are left out. Its PAW file is pslibrary's, regenerated with an added f projector that was set by agreement with VASP.", "Holding 4f in the core leaves false steps in formation energy from one lanthanide to the next. The energy above the hull mostly cancels these steps. A frozen 4f shell overstates the lanthanides' contraction. In our r²SCAN tests against measured cells, insulators' volumes were typically 2% too large with Pr or Nd and 1 to 2% too small with Dy to Tm, against 0.5% too large with Y, La or Lu."], "structure": {"cell": {"a": 3.746, "c": 10.348}, "sites": [["Er", "2a", 0, 0, 0], ["Rh", "4d", 0, 0.5, 0.25], ["B", "4e", 0, 0, 0.356], ["C", "2b", 0, 0, 0.5]], "relaxed_in": "r²SCAN", "before_relaxation": {"source": "a calculated one from the Materials Project", "space_group": "I4/mmm", "cell": {"a": 3.788, "c": 10.342}, "sites": [["Er", "2a", 0, 0, 0], ["Rh", "4d", 0, 0.5, 0.25], ["B", "4e", 0, 0, 0.3556], ["C", "2b", 0, 0, 0.5]]}}, "values": {"formation_energy_eV_per_atom": -0.671, "energy_above_hull_meV_per_atom": 15, "band_gap_eV": 0.0, "states_at_fermi_level_per_eV_per_atom": 0.33, "unenhanced_sommerfeld_coefficient_mJ_per_K2_per_mol_of_atoms": 0.77, "density_g_per_cm3": 9.3, "volume_Å3_per_atom": 12.1, "magnetic_order_without_4f_moments": "none", "dimensions_of_bonding": 3, "is_polar": false, "nearest_neighbours_Å": {"B–C": 1.49, "Rh–B": 2.17, "Er–C": 2.65}, "neighbours": {"Er": "4 C at 2.65 Å, 8 B at 3.04 Å and 8 Rh at 3.19 Å", "Rh": "4 B at 2.17 Å, 4 Rh at 2.65 Å and 4 Er at 3.19 Å [RhB₄ tetrahedron, angles 105 to 119°]", "B": "1 C at 1.49 Å and 4 Rh at 2.17 Å", "C": "2 B at 1.49 Å (180° apart) and 4 Er at 2.65 Å"}, "shortest_distances_of_other_pairs_Å": {"Er–Er": 3.75}, "lowest_mixture_of_other_formulas": [{"formula": "ErRh3B", "space_group": "Pm-3m", "share_of_atoms": 0.476, "formation_energy_eV_per_atom": -0.884, "structure_is_from": "the Materials Project"}, {"formula": "ErRhB4", "space_group": "Pbam", "share_of_atoms": 0.286, "formation_energy_eV_per_atom": -0.7, "structure_is_from": "the Materials Project"}, {"formula": "ErB2C2", "space_group": "P4/mbm", "share_of_atoms": 0.119, "formation_energy_eV_per_atom": -0.548, "structure_is_from": "the Materials Project"}, {"formula": "C", "share_of_atoms": 0.119}], "energy_above_that_mixture_meV_per_atom": 15}, "notes_on_the_results": {"notes": ["The formation energy is relative to hcp Er (taken without spin, though weak 5d moments would lower it by about 20 meV per atom), fcc Rh, α-rhombohedral B and graphite.", "The relaxed crystal is itself among the listed phases, one from the Materials Project, and the Materials Project or the COD lists a sample in its space group.", "No lower state came from starting with parallel spins."]}, "run_times": {"relaxation_and_ground_state": ["The learned potential PET-OMat, first guess at the structure, which DFT may not use (6 atoms): 7 s on 4 vCPUs (Intel Xeon).", "Our DFT code, r²SCAN single point, 5 runs (6 atoms): from 6 s (512 k-points, light settings) to 9 s (512 k-points, spin-polarised, light settings) on 4 vCPUs (AMD EPYC), summing to 39 s.", "Our DFT code, r²SCAN relaxation (6 atoms, 512 k-points, 6 steps): 12 s on 4 vCPUs (AMD EPYC).", "Our DFT code, r²SCAN relaxation (6 atoms, 1,200 k-points, 5 steps): 7 s on 16 vCPUs (AMD EPYC).", "Our DFT code, r²SCAN single point with band energies (6 atoms, 800 k-points, bands at 284 k-points): 14 s on 4 vCPUs (AMD EPYC).", "Together these used 6.7 vCPU-minutes."]}}